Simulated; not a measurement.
{"formula": "KLi2LaCl6", "space_group": "R3", "property": "spin–orbit splittings at the band edges", "method": {"name": "r²SCAN with spin–orbit coupling", "program": "dft", "known_error": "In our tests on 11 semiconductors with no atom heavier than tellurium, r²SCAN's split-off energies were typically 5% under the measured ones (in Carrier and Wei, arXiv:cond-mat/0403409), while its gaps are usually too narrow, and its spin splittings have had only one test against measurement (Sakano et al., arXiv:1205.3005)."}, "notes": ["The bands, and so the gap, were made self-consistent with spin–orbit coupling, with no atom moved.", "Coordinates of k are in the reciprocal axes of the conventional cell.", "The remaining notes are on the crystal's structure and ground state.", "The gap of a halide in r²SCAN+rVV10 is typically 25 to 35% too narrow, by our tests."], "caution": "Some of these results are doubtful; see the notes after them.", "structure": {"cell": {"a": 6.893, "c": 17.548}, "sites": [["K", "3a", 0, 0, 0], ["Li", "3a", 0, 0, 0.227], ["Li", "3a", 0, 0, 0.7313], ["La", "3a", 0, 0, 0.5228], ["Cl", "9b", -0.0006, 0.3863, 0.4727], ["Cl", "9b", 0.0988, 0.7572, 0.3029]], "relaxed_in": "r²SCAN+rVV10", "starting_structure": "a calculated one from the Alexandria database"}, "values": {"r²SCAN_gap_without_the_coupling_eV": 4.72, "r²SCAN_gap_with_the_coupling_eV": 4.61, "valence_top_at": "near k = (0.06, 0.01, 0)", "conduction_bottom_at": "near k = (0, 0, 0.75)", "valence_spin_splitting_meV": 11, "valence_spin_splitting_coefficient_α_eV_Å": 0.1, "conduction_spin_splitting_meV": 8}, "ground_state": {"method": "r²SCAN+rVV10", "program": "dft", "energy_above_hull_meV_per_atom": 73, "magnetic_order": "none"}, "notes_on_the_results": {"notes": ["Without the coupling, the valence edge at Γ has three levels within 82 meV. With it, the second pair of levels there lies 59 meV lower than the first, and the third 159 meV lower. The closest fit to one threefold level has a split-off energy of 115 meV. That doesn't count as a value, since without the coupling another level lies only 140 meV beyond them, and may be among those pairs.", "Without the coupling, the conduction edge at the zone-boundary point k = (0, 0, 1.5) has three levels within 46 meV. With it, the second pair of levels there lies 63 meV higher than the first, and the third 92 meV higher. The closest fit to one threefold level has a split-off energy of 66 meV. That doesn't count as a value, since they may be unrelated f levels of La.", "Spins at the valence edge: the band's two branches lie 11 meV apart. The edge lies 0.067 Å⁻¹ from Γ, where time reversal makes them meet, and 4.0 meV higher than the band there. Near Γ they part by 2αk, with a linear coefficient α of 0.10 eV Å across [0 0 1] and next to nothing along it. The spins circle round the point at right angles to k, in Rashba's pattern. Their component along any one axis makes up at most 50% of their squared length, with each direction of k weighted by its splitting squared. Rashba's pattern makes up 100% of the spins' squared length, with the same weights.", "Spins at the conduction edge: the band's two branches lie 8.5 meV apart. The edge is a valley away from the k-points at which time reversal makes them meet, so it has no linear coefficient."]}, "run_times": {"this_property": ["r²SCAN single point, 2 runs (10 atoms): 12 s (50 k-points) and 14 s (196 k-points) on 4 vCPUs (Intel Xeon).", "r²SCAN single point with band energies, 2 runs (10 atoms, 50 k-points): 11 s (bands at 6 k-points) and 22 s (bands at 40 k-points) on 4 vCPUs (Intel Xeon).", "r²SCAN+SOC single point with band energies (10 atoms, 50 k-points, with a search for the band edges over many further k-points): 28 s on 16 vCPUs (Intel Xeon).", "Together these used 11 vCPU-minutes."]}}